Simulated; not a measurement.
{"formula": "Zn(CH6N3)2(HPO3)2", "space_group": "Fdd2", "property": "a calculation that gave no result", "of": {"calculation": "a switching path"}, "method": {"name": "a switching path, for the crystal as relaxed in r²SCAN+rVV10", "program": "The DFT code for the ground state"}, "notes": ["The remaining notes are on the crystal's structure and ground state.", "The gap in r²SCAN+rVV10 is typically 20 to 30% too narrow, by our tests."], "structure": {"cell": {"a": 11.465, "b": 14.993, "c": 14.33}, "sites": [["Zn", "8a", 0, 0, 0.0002], ["C", "16b", 0.1174, 0.1129, 0.5571], ["P", "16b", 0.1224, 0.1708, 0.0774], ["O", "16b", 0.0443, 0.0888, 0.0912], ["O", "16b", 0.0965, 0.224, 0.9908], ["O", "16b", 0.1184, 0.2281, 0.1672], ["N", "16b", 0.0365, 0.1142, 0.6238], ["N", "16b", 0.0553, 0.2968, 0.8068], ["N", "16b", 0.1202, 0.1762, 0.4923], ["H", "16b", -0.0042, 0.291, 0.7546], ["H", "16b", 0.0196, 0.3339, 0.1306], ["H", "16b", 0.012, 0.3889, 0.3219], ["H", "16b", 0.0435, 0.0691, 0.6759], ["H", "16b", 0.052, 0.2196, 0.4883], ["H", "16b", 0.0703, 0.423, 0.6899], ["H", "16b", 0.059, 0.2519, 0.8595]], "relaxed_in": "r²SCAN+rVV10", "starting_structure": "a measured one from the Crystallography Open Database"}, "ground_state": {"method": "r²SCAN+rVV10", "program": "dft", "energy_above_hull_meV_per_atom": 67, "magnetic_order": "none"}, "notes_on_the_results": {"notes": ["The polarisation would be the change from a reference, a non-polar structure halfway to the reversed crystal, and each one that DFT was given couldn't be relaxed, or changed too far as it relaxed. The search found only far references, which take a large shear, or a shift of over 1.2 Å for some atom or 0.56 Å as a root mean square. A real crystal may well not switch by so long a route."]}, "run_times": {"this_calculation": ["The learned potential PET-OMat, screening of polarisation-switching paths (62 atoms, 2 paths): 65 s on 4 vCPUs (AMD EPYC).", "r²SCAN+rVV10 relaxation, 5 runs (62 atoms): from 6 s (32 k-points, 2 steps) to 53 s (16 k-points, 19 steps) on 16 vCPUs, summing to 2.2 min.", "r²SCAN+rVV10 relaxation, unconverged (62 atoms, 16 k-points, 30 steps): 88 s on 16 vCPUs (Intel Xeon).", "r²SCAN+rVV10 single point (62 atoms, 96 k-points): 26 s on 16 vCPUs (Intel Xeon).", "Together these used 70 vCPU-minutes."]}}